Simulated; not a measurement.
{"formula": "LuRu2Si2", "space_group": "I4/mmm", "property": "electric field gradients and quadrupole couplings", "method": {"name": "r²SCAN", "program": "dft", "known_error": "In our tests on 74 crystals, 83 quadrupole couplings of various elements lay typically 10% from the measured ones, and within 25% four times in five, though small ones can be far off."}, "notes": ["The gradients are for atoms at rest. Vzz is the tensor's principal value of largest size. A coupling is the size of eQVzz/h, for the isotope's tabulated quadrupole moment Q (Stone, IAEA, INDC(NDS)-0833, 2021).", "Spin–orbit coupling is left out, which can move the gradients at and beside Lu. In our tests it moved some heavy elements' by next to nothing, and Bi's in Bi₂Se₃ by over half."], "caution": "Some of these results are doubtful; see the notes after them.", "values": {"sites": {"Lu": {"Vzz_1e21_V_per_m2": -21.2, "asymmetry": 0.0, "Vzz_axis": "along c (towards a neighbouring Si)", "isotope": "175Lu", "quadrupole_coupling_size_MHz": 1792, "highest_NQR_line_MHz": 384}, "Ru": {"Vzz_1e21_V_per_m2": 6.29, "asymmetry": 0.0, "isotope": "101Ru", "quadrupole_coupling_size_MHz": 70.0, "highest_NQR_line_MHz": 21.0}, "Si": {"Vzz_1e21_V_per_m2": 1.73, "asymmetry": 0.0}}}, "structure": {"cell": {"a": 4.14, "c": 9.404}, "sites": [["Lu", "2a", 0, 0, 0], ["Ru", "4d", 0, 0.5, 0.25], ["Si", "4e", 0, 0, 0.3693]], "relaxed_in": "r²SCAN", "starting_structure": "a measured one from the Crystallography Open Database"}, "ground_state": {"method": "r²SCAN", "program": "dft", "energy_above_hull_meV_per_atom": 0, "magnetic_order": "none"}, "notes_on_the_results": {"notes": ["At Ru and Si, a coarser mesh of k-points may change the gradient by up to a quarter, or by 0.04 × 10²¹ V/m² where it is small."]}, "run_times": {"this_property": ["r²SCAN single point with electric field gradients, 2 runs (5 atoms): 17 s (2,304 k-points) and 25 s (4,800 k-points) on 4 vCPUs (AMD EPYC)."]}}